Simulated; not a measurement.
{"formula": "CdGeAs2", "space_group": "I-42d", "property": "relaxed structure and ground state", "method": {"name": "revPBE", "program": "dft", "in_general": "The crystal is relaxed with density functional theory in a plane-wave PAW code, using revPBE, a GGA functional, with spin. DFT starts from a learned potential's guess (PET-MAD or PET-OMat) where that lies near the starting structure, and from the starting structure too where the guess goes far. A few collinear magnetic orders are tried wherever a moment survives, and the relaxation keeps the starting symmetry unless such an order lowers it. All this is at 0 K, for perfectly ordered crystals, without zero-point energy, spin–orbit coupling, a Hubbard U or long-range dispersion forces."}, "structure": {"cell": {"a": 6.103, "c": 11.56}, "sites": [["Cd", "4a", 0, 0, 0], ["Ge", "4b", 0, 0, 0.5], ["As", "8d", 0.2777, 0.25, 0.125]], "relaxed_in": "revPBE", "starting_structure": "a calculated one from the Materials Project", "before_relaxation": {"space_group": "I-42d", "cell": {"a": 5.978, "c": 11.329}, "sites": [["Cd", "4a", 0, 0, 0], ["Ge", "4b", 0, 0, 0.5], ["As", "8d", 0.2788, 0.25, 0.125]]}}, "values": {"volume_Å3_per_atom": 26.91, "density_g_per_cm3": 5.17, "formation_energy_eV_per_atom": -0.082, "band_gap_eV": 0.0, "magnetic_order": "none"}, "notes_on_the_results": {"notes": ["Relaxed CdGeAs₂: space group I-42d, 8 atoms in the primitive cell, 26.91 Å³ per atom, 5.17 g/cm³", "Neighbours: Cd has 4 As at 2.70 Å [CdAs₄ tetrahedron, angles 107 to 115°]. Ge has 4 As at 2.50 Å [GeAs₄ tetrahedron]. As has 2 Ge at 2.50 Å and 2 Cd at 2.70 Å.", "Formation energy: −0.082 eV per atom, from hcp Cd (space group P6_3/mmc), Ge (space group Fd-3m) and grey As (space group R-3m).", "Magnetism: no moments survive from a start with parallel spins.", "Band gap (revPBE): none, or under 0.05 eV, as the valence and conduction bands touch or nearly do. They are at most 0.02 eV apart, and the search goes no further. The density of states at the Fermi level, averaged over about 0.1 eV, is under 0.02 per eV per atom."]}, "run_times": {"this_calculation": ["revPBE single point, 5 runs (8 atoms): from 7 s (200 k-points) to 17 s (75 k-points, spin-polarised) on 4 vCPUs, summing to 52 s.", "revPBE relaxation (8 atoms, 5×5×5 k-mesh, 5 steps): 39 s on 4 vCPUs (AMD EPYC).", "revPBE single point with band energies, 4 runs (8 atoms, 5×5×5 k-mesh): from 8 s (bands at 14 k-points) to 17 s (bands at 71 k-points) on 4 vCPUs, summing to 53 s.", "revPBE single point with band energies (8 atoms, 5×5×5 k-mesh, bands at 303 k-points): 17 s on 16 vCPUs (AMD EPYC).", "Together these used 14 vCPU-minutes."]}}